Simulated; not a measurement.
{"formula": "YHfFe10", "space_group": "Pmmm", "property": "relaxed structure and formation energy", "method": {"name": "r²SCAN", "program": "dft", "known_error": "On magnetic metals in our tests, it missed measured formation enthalpies by 0.08 eV per atom and volumes by 2% on average. Its competing phases and elements may have used any of our builds. Put on one zero, their energies agreed within 0.13 meV per atom in nine of ten, but about one magnetic run in fifty ended in another state."}, "notes": ["A learned potential took the relaxation's first steps, and DFT finished it. No distortion of lower symmetry was looked for, except any that an order of spins or orbitals brings, so the crystal may be unstable against one.", "The values with spin–orbit coupling rest on a further run, with no atom moved and the spins started along c. All the others leave it out.", "The hull is built from a list of measured and predicted phases of these elements, in the same method. Most of those were relaxed by a learned potential and then loosely by DFT, which in a few left the potential's cell as it was.", "In our tests the cohesive energies of 22 transition metals missed by 0.4 eV per atom on average, and a compound carries its elements' errors in proportion.", "The states at the Fermi level are averaged over about 0.1 eV.", "A label such as Fe1 counts that element's sites, in the structure's order.", "The formation energy is relative to hcp Y (ferromagnetic in r²SCAN, unlike the real metal; the moments lower that metal by about 40 meV per Y atom), hcp Hf and ferromagnetic bcc Fe.", "Our list of phases has no other structure of this formula, so none was compared.", "r²SCAN puts the magnetic metals Cr, Fe and Co too low in energy beside many of their compounds, so one that has been made can seem unstable, most of all where that element is among its competing phases. In our tests, the formation energies of CoSb, Co₂P, Zr₂Co, HfCo₂, FeGe, FeSi and Cr₃Si lay about 0.1 to 0.2 eV per atom above measured ones, but those of Pt's alloys with Cr or Fe (CrPt₃, FePt, FePt₃ and Fe₃Pt) lay about as far below.", "r²SCAN can give a metal moments that are too large, or that the real one lacks, and can choose the wrong order."], "values": {"formation_energy_eV_per_atom": 0.0, "energy_above_hull_meV_per_atom": 73, "cohesive_energy_eV_per_atom": 4.76, "band_gap_eV": 0.0, "states_at_fermi_level_per_eV_per_atom": 0.53, "unenhanced_sommerfeld_coefficient_mJ_per_K2_per_mol_of_atoms": 1.24, "density_g_per_cm3": 8.0, "volume_Å3_per_atom": 14.28, "magnetic_order": "ferrimagnetic", "kind_of_order_is_decided_in_this_method": true, "net_moment_μB_per_formula_unit": 23.49, "formation_energy_with_spin_orbit_eV_per_atom": 0.0, "band_gap_with_spin_orbit_eV": 0.0, "states_at_fermi_level_with_spin_orbit_per_eV_per_atom": 0.53, "dimensions_of_bonding": 3, "is_polar": false, "nearest_neighbours_Å": {"Fe–Fe": 2.43, "Hf–Fe": 2.8, "Y–Fe": 2.92}, "neighbours": {"Y": "18 Fe at 2.92 to 3.24 Å", "Hf": "18 Fe at 2.80 to 3.18 Å", "Fe1": "8 Fe (4 at 2.43 and 4 at 2.45 Å) and 4 Hf at 3.18 Å [icosahedron]", "Fe2": "8 Fe (4 at 2.51 and 4 at 2.55 Å) and 4 Y at 3.18 Å [icosahedron]", "Fe3": "9 Fe (6 at 2.43 to 2.46 and 3 at 2.79 to 2.86 Å), 2 Hf at 2.85 Å and 1 Y at 2.94 Å", "Fe4": "9 Fe (6 at 2.44 to 2.51 and 3 at 2.86 to 3.07 Å), 1 Hf at 2.80 Å and 2 Y at 2.92 Å", "Fe5": "8 Fe at 2.44 to 2.55 Å, 2 Hf at 3.14 Å and 2 Y at 3.24 Å [icosahedron]"}, "shortest_distances_of_other_pairs_Å": {"Y–Y": 3.97, "Hf–Hf": 3.97}, "lowest_mixture_of_other_formulas": [{"formula": "HfFe5", "space_group": "F-43m", "share_of_atoms": 0.5, "formation_energy_eV_per_atom": -0.133, "structure_is_by_analogy": true}, {"formula": "Y6Fe23", "space_group": "Fm-3m", "share_of_atoms": 0.403, "formation_energy_eV_per_atom": -0.017, "structure_is_from": "the Materials Project"}, {"formula": "Fe", "share_of_atoms": 0.097}], "energy_above_that_mixture_meV_per_atom": 73}, "structure": {"cell": {"a": 3.971, "b": 4.973, "c": 8.676}, "sites": [["Y", "1a", 0, 0, 0], ["Hf", "1g", 0, 0.5, 0.5], ["Fe", "1d", 0.5, 0, 0.5], ["Fe", "1f", 0.5, 0.5, 0], ["Fe", "2q", 0, 0, 0.3394], ["Fe", "2r", 0, 0.5, 0.1771], ["Fe", "4v", 0.5, 0.2531, 0.2575]], "relaxed_in": "r²SCAN", "before_relaxation": {"source": "a calculated one from the Alexandria database", "space_group": "Pmmm", "cell": {"a": 3.952, "b": 4.918, "c": 8.49}, "sites": [["Y", "1a", 0, 0, 0], ["Hf", "1g", 0, 0.5, 0.5], ["Fe", "1d", 0.5, 0, 0.5], ["Fe", "1f", 0.5, 0.5, 0], ["Fe", "2q", 0, 0, 0.3395], ["Fe", "2r", 0, 0.5, 0.1736], ["Fe", "4v", 0.5, 0.2534, 0.2567]]}}, "run_times": {"relaxation_and_ground_state": ["The learned potential PET-OMat, first guess at the structure, which DFT may not use (12 atoms): 10 s on 4 vCPUs (AMD EPYC).", "r²SCAN single point, 3 runs (12 atoms, spin-polarised): from 28 s (60 k-points) to 76 s (180 k-points, light settings) on 4 vCPUs (AMD EPYC), summing to 2.6 min.", "r²SCAN relaxation, 4 runs (spin-polarised): from 20 s (12 atoms, 252 k-points, 5 steps) to 67 s (24 atoms, 140 k-points, 6 steps) on 16 vCPUs, summing to 2.8 min.", "r²SCAN single point, 19 runs (12 atoms, light settings): from 8 s (180 k-points) to 36 s (180 k-points, spin-polarised) on 4 vCPUs (AMD EPYC), summing to 6.9 min.", "r²SCAN single point, 21 runs (spin-polarised): from 19 s to 1.9 min (both of those: 24 atoms, 90 k-points, light settings) on 16 vCPUs, summing to 14 min.", "r²SCAN single point with band energies (12 atoms, 504 k-points, bands at 236 k-points, spin-polarised): 32 s on 16 vCPUs (AMD EPYC).", "r²SCAN single point with density of states (12 atoms, 108 k-points, 864-point k-mesh for the density of states, spin-polarised): 18 s on 16 vCPUs (Intel Xeon).", "r²SCAN+SOC single point with density of states (12 atoms, 108 k-points, 864-point k-mesh for the density of states): 59 s on 16 vCPUs (AMD EPYC).", "Together these used 5.6 vCPU-hours."]}}